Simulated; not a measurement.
{"formula": "Y3ScSi2C", "space_group": "Immm", "property": "electric field gradients and quadrupole couplings", "method": {"name": "r²SCAN", "program": "dft", "known_error": "In our tests on 74 crystals, 83 quadrupole couplings of various elements lay typically 10% from the measured ones, and within 25% four times in five, though small ones can be far off."}, "notes": ["The gradients are for atoms at rest. Vzz is the tensor's principal value of largest size. A coupling is the size of eQVzz/h, for the isotope's tabulated quadrupole moment Q (Stone, IAEA, INDC(NDS)-0833, 2021). A site's number counts its element's sites in the structure's order."], "caution": "Some of these results are doubtful; see the notes after them.", "structure": {"cell": {"a": 4.426, "b": 4.627, "c": 15.106}, "sites": [["Y", "2a", 0, 0, 0], ["Y", "4j", 0.5, 0, 0.333], ["Sc", "2c", 0.5, 0.5, 0], ["Si", "4j", 0.5, 0, 0.1358], ["C", "2d", 0.5, 0, 0.5]], "relaxed_in": "r²SCAN", "starting_structure": "a calculated one from the Alexandria database"}, "values": {"sites": {"Y1": {"Vzz_1e21_V_per_m2": -23.9, "asymmetry": 0.01}, "Y2": {"Vzz_1e21_V_per_m2": -11.2, "asymmetry": 0.04}, "Sc": {"Vzz_1e21_V_per_m2": -12.7, "asymmetry": 0.02, "Vzz_axis": "along a (towards a neighbouring C)", "isotope": "45Sc", "quadrupole_coupling_size_MHz": 67.5, "highest_NQR_line_MHz": 14.5}, "Si": {"Vzz_1e21_V_per_m2": -1.81, "asymmetry": 0.82}, "C": {"Vzz_1e21_V_per_m2": 1.15, "asymmetry": 0.11}}}, "ground_state": {"method": "r²SCAN", "program": "dft", "energy_above_hull_meV_per_atom": 44, "magnetic_order": "none"}, "notes_on_the_results": {"notes": ["At Y1, Y2, Si and C, a coarser mesh of k-points may change the gradient by up to a quarter, or by 0.04 × 10²¹ V/m² where it is small.", "Where the asymmetry is near 1, Vzz's sign and axis say little."]}, "run_times": {"this_property": ["r²SCAN single point with electric field gradients, 2 runs (7 atoms): 11 s (2,688 k-points) and 11 s (1,200 k-points) on 16 vCPUs."]}}